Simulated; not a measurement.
{"formula": "Zr2Ti5Co2Pd", "space_group": "P4/mbm", "property": "Bader charges", "method": {"name": "r²SCAN, with Bader's analysis of the density", "program": "our DFT code", "known_error": "In our tests on over 100 crystals, our DFT code's and VASP's mean charges of an element differed by 0.01 e in the median, and by about 0.3 e at most, in perchlorates, where our DFT code's match a calculation with all the electrons."}, "notes": ["A Bader charge is not an oxidation state: in a salt it's usually smaller, and in an alloy it also counts how the atoms share the space.", "Our own script averages the atoms' charges, and gives any maximum of the density on a bond between two like atoms of a non-metal or metalloid to those atoms.", "Electrons between the atoms, as in an electride, count as an atom's unless the density has a maximum there.", "The remaining notes are on the crystal's structure and ground state.", "r²SCAN puts the magnetic metals Cr, Fe and Co too low in energy beside many of their compounds, so one that has been made can seem unstable, most of all where that element is among its competing phases."], "structure": {"cell": {"a": 10.371, "c": 3.094}, "sites": [["Zr", "4g", 0.1765, 0.6765, 0], ["Ti", "2c", 0, 0.5, 0.5], ["Ti", "8j", 0.0605, 0.2089, 0.5], ["Co", "4g", 0.3716, 0.8716, 0], ["Pd", "2a", 0, 0, 0]], "relaxed_in": "r²SCAN", "starting_structure": "a calculated one from the Alexandria database"}, "values": {"mean_charges_e": {"Zr": 0.62, "Ti": 1.0, "Co": -2.16, "Pd": -1.9}, "mean_basin_volumes_Å3": {"Zr": 19.3, "Ti": 12.4, "Co": 20.2, "Pd": 25.3}}, "ground_state": {"method": "r²SCAN", "program": "our DFT code", "energy_above_hull_meV_per_atom": 52, "magnetic_order": "none"}, "run_times": {"this_property": ["Our DFT code, r²SCAN single point with Bader charges (20 atoms, 256 k-points): 16 s on 16 vCPUs (AMD EPYC)."]}}